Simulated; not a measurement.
{"formula": "Ba2PtIn3", "space_group": "Cm", "property": "electric field gradients and quadrupole couplings", "method": {"name": "r²SCAN", "program": "dft", "known_error": "These runs use's own PAW data, which differ from the ground state's."}, "notes": ["The gradients are for atoms at rest. Vzz is the tensor's principal value of largest size. A coupling is the size of eQVzz/h, for the isotope's tabulated quadrupole moment Q (Stone, IAEA, INDC(NDS)-0833, 2021). A site's number counts its element's sites in the structure's order.", "Spin–orbit coupling is left out, which can move the gradients at and beside Pt and In. In our tests it moved some heavy elements' by next to nothing, and Bi's in Bi₂Se₃ by over half.", "We haven't compared a gradient at Pt with measurement, so the known error doesn't cover it."], "structure": {"cell": {"a": 12.272, "b": 4.788, "c": 8.143, "beta": 129.67}, "sites": [["Ba", "2a", 0, 0, 0], ["Ba", "2a", 0.1339, 0, 0.6029], ["Pt", "2a", 0.4187, 0, 0.5982], ["In", "2a", 0.3734, 0, 0.2147], ["In", "2a", 0.6967, 0, 0.9818], ["In", "2a", 0.7731, 0, 0.4144]], "relaxed_in": "r²SCAN", "starting_structure": "a calculated one from the Alexandria database"}, "values": {"sites": {"Ba1": {"Vzz_1e21_V_per_m2": 5.37, "asymmetry": 0.28, "isotope": "137Ba", "quadrupole_coupling_size_MHz": 30.6, "highest_NQR_line_MHz": 15.5}, "Ba2": {"Vzz_1e21_V_per_m2": 7.47, "asymmetry": 0.09, "isotope": "137Ba", "quadrupole_coupling_size_MHz": 42.6, "highest_NQR_line_MHz": 21.3}, "Pt": {"Vzz_1e21_V_per_m2": 15.7, "asymmetry": 0.77, "Vzz_axis": "at 80° to its shortest bond (to In)"}, "In1": {"Vzz_1e21_V_per_m2": 6.66, "asymmetry": 0.33, "isotope": "115In", "quadrupole_coupling_size_MHz": 124, "highest_NQR_line_MHz": 20.5}, "In2": {"Vzz_1e21_V_per_m2": -1.64, "asymmetry": 0.69, "isotope": "115In", "quadrupole_coupling_size_MHz": 30.6, "highest_NQR_line_MHz": 4.9}, "In3": {"Vzz_1e21_V_per_m2": 12.7, "asymmetry": 0.18, "isotope": "115In", "quadrupole_coupling_size_MHz": 237, "highest_NQR_line_MHz": 39.4}}}, "ground_state": {"method": "r²SCAN", "program": "dft", "energy_above_hull_meV_per_atom": 48, "magnetic_order": "none"}, "notes_on_the_results": {"notes": ["By Löwdin's projections in the DFT code, Pt's d orbitals hold 9.15 electrons, and dxy + dx²−y² − (dxz + dyz)/2 − dz² is −0.03, with z along the axis of Vzz. These counts move charge from anions to cations, so they compare only between sites with like neighbours, and to about 0.03 electron. A positive imbalance makes Vzz more positive, but uneven p orbitals, which aren't counted, often outweigh it.", "The gradient at Pt is what is left of large parts that cancel.", "At Ba1, Ba2, In1, In2 and In3, a coarser mesh of k-points may change the gradient by up to a quarter, or by 0.04 × 10²¹ V/m² where it is small."]}, "run_times": {"this_property": ["r²SCAN single point with electric field gradients (6 atoms, 2,304 k-points): 3.5 min on 4 vCPUs (Intel Xeon).", "r²SCAN single point with electric field gradients on a coarser k-mesh as a check (6 atoms, 1,080 k-points): 1.8 min on 4 vCPUs (Intel Xeon).", "r²SCAN single point (6 atoms, 480 k-points): 43 s on 4 vCPUs (AMD EPYC).", "Together these used 24 vCPU-minutes."]}}